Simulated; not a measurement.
{"formula": "C8H18N2NiS2", "space_group": "Pc", "property": "refractive index and optical absorption", "method": {"name": "r²SCAN+rVV10 by independent particles, moved to HSE06's gap, without excitons, local fields, phonons or spin–orbit coupling", "program": "dft", "known_error": "In our tests on three crystals of molecules or rare-gas atoms the refractive index was 6 to 9% too high, partly because their relaxed cells are denser than the measured ones."}, "notes": ["The onsets rest on HSE06's gap, which is too narrow in such crystals, and leave out excitons, which lower a real edge and so take back much of that error, or reverse it. In our two tests, that gap lay 0.3 and 0.4 eV above the measured edge of absorption.", "Coordinates of k are in the reciprocal axes of the conventional cell."], "caution": "The crystal's structure or ground state is in some doubt; see the notes after the results.", "structure": {"cell": {"a": 8.555, "b": 9.106, "c": 7.562, "beta": 113.86}, "sites": [["N", "2a", 0, 0.2301, 0], ["N", "2a", 0.3355, 0.2296, 0.2364], ["H", "2a", 0.0114, -0.0029, 0.0222], ["H", "2a", 0.055, 0.3618, 0.2455], ["H", "2a", 0.2066, 0.0506, 0.2919], ["H", "2a", 0.2645, 0.1883, 0.4724], ["H", "2a", 0.2913, 0.4505, 0.2937], ["H", "2a", 0.4262, 0.0206, 0.2153], ["H", "2a", 0.4658, 0.3634, 0.4819], ["H", "2a", 0.4821, 0.4222, 0.2637], ["H", "2a", 0.5554, 0.1168, 0.427], ["H", "2a", 0.6659, 0.0933, 0.1527], ["H", "2a", 0.6737, 0.2714, 0.247], ["H", "2a", 0.7556, 0.3317, 0.9056], ["H", "2a", 0.7652, 0.2469, 0.6044], ["H", "2a", 0.7891, 0.4383, 0.6045], ["H", "2a", 0.8019, 0.074, 0.941], ["H", "2a", 0.9119, 0.0672, 0.7846], ["H", "2a", 0.9354, 0.4504, 0.9503], ["H", "2a", 0.9462, 0.1982, 0.2501], ["Ni", "2a", 0.2089, 0.2541, 0.9608], ["C", "2a", 0.0456, 0.2447, 0.211], ["C", "2a", 0.2157, 0.1694, 0.3161], ["C", "2a", 0.398, 0.3753, 0.3247], ["C", "2a", 0.4801, 0.1282, 0.2702], ["C", "2a", 0.5871, 0.1833, 0.1664], ["C", "2a", 0.85, 0.3374, 0.6788], ["C", "2a", 0.8767, 0.3455, 0.8884], ["C", "2a", 0.9271, 0.0829, 0.9332], ["S", "2a", 0.058, 0.3137, 0.6648], ["S", "2a", 0.4458, 0.2486, 0.9241]], "relaxed_in": "r²SCAN+rVV10", "starting_structure": "a measured one from the Crystallography Open Database"}, "values": {"refractive_index_at_long_wavelengths": 1.75, "electronic_permittivity": 3.05, "refractive_index_at_589_nm": 1.78, "refractive_index_at_589_nm_by_polarisation": {"along b": 1.69, "at 7° from c": 1.78, "nearly perpendicular to the bc plane": 1.85}, "birefringence_at_long_wavelengths": 0.138, "birefringence_at_589_nm": 0.155, "abbe_number": 35, "onset_of_direct_absorption_at_1_per_μm_eV": 3.89, "onset_above_band_gap_eV": 0.35, "onset_of_direct_absorption_at_10_per_μm_eV": 5.01, "direct_absorption_at_589_nm_per_μm": 0, "efficiency_of_an_ideal_solar_cell_0.5_μm_thick_by_direct_absorption_percent": 0.6}, "ground_state": {"method": "r²SCAN+rVV10", "program": "dft", "energy_above_hull_meV_per_atom": 135, "magnetic_order": "none"}, "notes_on_the_results": {"notes": ["Every transition is moved up by 1.75 eV, which makes the least direct gap 3.56 eV, as in HSE06. That is also its band gap, to within 0.02 eV.", "The transition across r²SCAN+rVV10's least direct gap, at a point near k = (0.38, 0.48, −0.09), is forbidden or nearly so: its Kane energy 2|p|²/m is under 0.01 eV. The first transition at that point whose mean Kane energy is 1 eV or more lies 2.14 eV higher.", "Direct absorption that is under 1 per μm, but can still matter in a thick piece, begins at the least direct gap of 3.56 eV.", "Some polarisation reaches 1 per μm at 3.62 eV, and at 3.92 eV all of them do, a spread of 0.31 eV. The first polarisation lies nearly perpendicular to the ab plane and the last at 38° from c, 6° apart. In between, the strongest absorption falls back to 1.1 per μm, at 3.88 eV.", "Up to 11 eV, the mean ε₂, smoothed by 0.1 eV, has 5 peaks, of which the lowest in energy and the most prominent are 0.15 at 4.0 eV, 0.75 at 5.1 eV, 4.3 at 6.0 eV and 3.1 at 9.5 eV.", "The remaining notes are on the crystal's structure and ground state.", "Its volume ends 7% smaller than in the measured structure from which it began. The calculation leaves out thermal and zero-point expansion.", "In our tests on crystals of molecules, so narrow a gap in r²SCAN+rVV10 was typically 40 to 50% narrower than HSE06's."]}, "run_times": {"this_property": ["HSE06 single point with band energies (62 atoms, 20 k-points, bands at 11 k-points): 1.7 min on 32 vCPUs (Intel Xeon).", "r²SCAN+rVV10 single point with independent-particle optics (62 atoms, 32 k-points, 239 bands, k·p interpolation between the k-points): 1.8 min on 16 vCPUs (Intel Xeon).", "r²SCAN+rVV10 single point with independent-particle optics (62 atoms, 32 k-points, 1 k-point for the optics, 88 empty bands): 27 s on 16 vCPUs (AMD EPYC).", "Together these used 89 vCPU-minutes."]}}